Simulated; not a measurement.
{"formula": "MgGa2O4", "space_group": "P4_122", "property": "point defect", "of": {"defect": "Si on Ga's site", "site": ["Ga", "4b", 0.5, 0.2427, 0]}, "method": {"name": "DD-RSH-CAM supercell at one k-point, with the atoms held where r²SCAN left them after a search in PBEsol, and corrected for its size", "program": "VASP 6.6.1, with our DFT code for the band gap and the permittivities, and pydefect 0.10.1 for the correction", "known_error": "Seventeen donors' levels were 0.19 eV from measured ones on average, but the six deeper than 0.1 eV were 0.4 off and the worst 1.7."}, "notes": ["Charges from +1 to −1 were calculated, in a supercell of 112 atoms whose images lie 11.7 Å apart. There, at one mean-value k-point, away from Γ, VASP relaxed eleven defect structures with PBEsol, and then, with r²SCAN, the best at each charge that the defect held. A relaxation stops, often at its first step in the second functional, once it is predicted to gain under 4 meV more in the first or 8 meV in the second, and that gain is counted. One that runs out of steps may have up to 50 meV left. The size correction (after Kumagai and Oba) uses a static permittivity of 9.5 to 9.6 by axis. Of two sites it is on the one that is lowest at a charge of +1, by 0.01 eV in PBEsol. Its other charges were started only there, and on another site its levels may differ.", "Only the nearest neighbours are listed, so longer bonds may be left out.", "The remaining notes are on the crystal's structure and ground state.", "The gap in r²SCAN is typically 20 to 30% too narrow, by our tests."], "caution": "Some of these results are doubtful; see the notes after them.", "values": {"host_band_gap_eV": 6.37, "stable_charges": [1, 0], "further_charges_may_be_stable": true, "transition_levels": [{"charges": "+1/0", "above_valence_band_eV": 6.32, "below_conduction_band_eV": 0.04, "kind": "shallow donor"}]}, "structure": {"cell": {"a": 5.849, "c": 8.264}, "sites": [["Mg", "4a", 0, 0.2448, 0], ["Ga", "4b", 0.5, 0.2427, 0], ["Ga", "4c", 0.2533, 0.2533, 0.375], ["O", "8d", 0.0106, 0.2579, 0.751], ["O", "8d", 0.258, 0.4865, 0.9899]], "relaxed_in": "r²SCAN", "starting_structure": "a calculated one from the Open Quantum Materials Database"}, "ground_state": {"method": "r²SCAN", "program": "our DFT code", "energy_above_hull_meV_per_atom": 0, "magnetic_order": "none"}, "notes_on_the_results": {"notes": ["VASP then ran DD-RSH-CAM on two of the defect's structures and on the perfect cell, with the atoms held. Those are the states that were stable in r²SCAN or might become so, and the hybrid hasn't tested any other charge. The valence-band top is the perfect cell's highest level, moved by r²SCAN's step from its k-point to the true top, and the gap of 6.4 eV is DD-RSH-CAM's by our DFT code. DD-RSH-CAM's share of exact exchange falls from 100% at short range to 28% at long range, which is the inverse of the crystal's electronic permittivity, and is half way between at 0.3 Å.", "As the Fermi level rises through the gap, the defect's charge goes from +1 to 0. (+1/0) is shallow: no deeper state of its electron was found, and a hydrogen-like model with a calculated band mass of 0.3 free-electron masses binds it by roughly 0.045 eV. No negative state was found to be stable in the gap.", "Counting from the valence-band top, the study from r²SCAN's energies, in HSE06's gap of 4.8 eV, has (+1/0) shallow, about 0.045 eV from the conduction-band bottom by a hydrogen-like model.", "At a charge of +1, it has 6 O at 1.80 to 1.85 Å, where Ga had 6 O at 1.96 to 2.01 Å.", "In DD-RSH-CAM some of the charge is in a band at a charge of 0, so that state is left out.", "At a charge of −1 the extra electrons spread widely from each of the search's usual starting structures that settled in PBEsol, whose conduction band lies too low. So four distorted starting structures were relaxed again at a k-point where that band lies 0.81 eV higher. None gave a settled structure with those electrons localised in the gap. A DX centre isn't ruled out.", "These further numbers aren't settled. A state at a charge of 0 isn't counted, since some of the charge is in a band. If it is counted, then by DD-RSH-CAM's own states, at +1 and 0, (+1/0) lies 0.04 eV inside the conduction band. The energy of so spread an electron depends on the cell. At its one k-point, the perfect crystal's lowest empty level lies 0.73 eV above the conduction-band bottom, and the electron gains up to 0.48 eV by exchange with itself.", "A shallow level's depth isn't the hybrid's own, since the model takes its mass and permittivity from the study in r²SCAN. In our tests on nine oxides of Zn, Cd or main-group metals, DD-RSH-CAM's gap was always wider than the measured one, by 0.7 eV on average. So this gap may be too wide, and levels may lie nearer one edge or both than is given."]}, "run_times": {"this_property": ["Our DFT code, r²SCAN DFPT permittivity and Born charges with their ground state (28 atoms, 36 k-points, further k-points of its own for the field's response): 19 s on 16 vCPUs (AMD EPYC).", "Our DFT code, RPA@r²SCAN dielectric matrix at one q-point with its ground state (28 atoms, 2 k-points, 1,180 empty bands, 150 eV screening cutoff): 25 s on 16 vCPUs (AMD EPYC).", "Our DFT code, DD-RSH-CAM single point (28 atoms, 32 k-points): 80 s on 16 vCPUs (Intel Xeon).", "Our DFT code, r²SCAN single point (28 atoms, 36 k-points): 18 s on 4 vCPUs (AMD EPYC).", "Our DFT code, HSE06 single point (28 atoms, 32 k-points): 75 s on 16 vCPUs (AMD EPYC).", "Our DFT code, r²SCAN single point with band energies (28 atoms, 64 k-points, bands at 4 k-points): 19 s on 4 vCPUs (Intel Xeon).", "Our DFT code, r²SCAN DFPT Γ-point phonons, permittivity and Born charges with their ground state (28 atoms, 36 k-points, further k-points of its own for the field's response): 76 s on 16 vCPUs (AMD EPYC).", "pydefect, finite-size charge corrections, 13 runs: 2 to 3 s each on 4 vCPUs (AMD EPYC), summing to 28 s.", "Its runs, timed or not, include those on the perfect crystal, and the semilocal search for the defect's structures."]}}